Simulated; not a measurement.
{"series": "A free film of monoclinic (P2₁/c) Hf0.5Zr0.5O2 with (101) faces, at its crystal's own lattice, bare", "what_changes": "the thickness", "about": "These values are gathered from the members' own records, and the series may have further members that aren't given here. A pair of members is compared in the methods that have both. The methods disagree on it if two put it in opposite orders, each by more than any stated margin, and it's otherwise too close to tell if one is within that margin. Signs are counted likewise. A percentage is null where the mean size is within the margin. Agreement between methods doesn't show that they're right.", "quantities": [{"quantity": "the mean surface energy of its two faces, in J/m²", "methods_and_checks": ["Single points, in VASP unless another code is named, on r²SCAN+rVV10 structures that the learned potential PET-MAD searched, at 0 K with static nuclei. One-shot HSE06 is HSE06's energy and levels on r²SCAN+rVV10's orbitals, without self-consistency. r²SCAN+rVV10's bare surface energies, as means over Wulff shapes, against 17 measured on oxides, nearly all by calorimetry on powders: 28% off on average (our mark is 25%), and 7 are too large in size; the changes between them are 79% off (mark 50%), and 37 of 49 go the right way. This missed our marks. The measurements disagree too: monoclinic ZrO2 has 3.45 J/m² by its heat of solution (Radha et al., 2009), and 1.93 by that of adsorbing water (Drazin and Castro, 2015). r²SCAN+rVV10's shifts of the outer atoms, against 18 from diffraction on TiO2, Al2O3, MgO and ZnO: 64% off on average (our mark is 40%), and 12 are too large in size; 16 of 18 have the right sign. This missed our marks. A search with twice the effort, from another seed, found a lower form, by over 0.02 J/m², in 0 of 40 bare films that keep their phase. The largest gain was 0.00 J/m², or 0% of their mean surface energy. The records give the forms so found, but a film with no such start may have missed as much."], "members": [{"member": "3 layers", "note": "It has left its phase, as it was cut."}, {"member": "5 layers", "r²SCAN+rVV10": 1.993, "r²SCAN": 1.746, "PBEsol": 1.666, "LDA": 1.945, "one-shot HSE06": 1.596, "HSE06": 1.594}, {"member": "7 layers", "r²SCAN+rVV10": 2.02, "r²SCAN": 1.777, "PBEsol": 1.684, "LDA": 1.935, "one-shot HSE06": 1.636, "HSE06": 1.633}, {"member": "8 layers", "r²SCAN+rVV10": 2.008, "r²SCAN": 1.767, "PBEsol": 1.675, "LDA": 1.917, "one-shot HSE06": 1.629, "HSE06": 1.628}, {"member": "12 layers", "r²SCAN+rVV10": 2.014, "r²SCAN": 1.771, "PBEsol": 1.677, "LDA": 1.915, "one-shot HSE06": 1.631}], "agreement": {"margin": 0.02, "all methods": {"on_each_member's_sign": {"agree": 4, "disagree": 0}, "on_each_pair's_order": {"agree": 0, "disagree": 2, "too_close_to_tell": 4}}, "r²SCAN against r²SCAN+rVV10": {"on_each_member's_sign": {"agree": 4, "disagree": 0}, "on_each_pair's_order": {"agree": 2, "disagree": 0, "too_close_to_tell": 4}, "mean_difference": -0.244, "mean_absolute_difference_as_percent_of_the_mean_size": 12.1, "mean_absolute_difference_in_changes_between_members_as_percent_of_their_mean_size": null}, "PBEsol against r²SCAN+rVV10": {"on_each_member's_sign": {"agree": 4, "disagree": 0}, "on_each_pair's_order": {"agree": 0, "disagree": 0, "too_close_to_tell": 6}, "mean_difference": -0.333, "mean_absolute_difference_as_percent_of_the_mean_size": 16.6, "mean_absolute_difference_in_changes_between_members_as_percent_of_their_mean_size": null}, "LDA against r²SCAN+rVV10": {"on_each_member's_sign": {"agree": 4, "disagree": 0}, "on_each_pair's_order": {"agree": 0, "disagree": 1, "too_close_to_tell": 5}, "mean_difference": -0.0807, "mean_absolute_difference_as_percent_of_the_mean_size": 4.0, "mean_absolute_difference_in_changes_between_members_as_percent_of_their_mean_size": null}, "one-shot HSE06 against r²SCAN+rVV10": {"on_each_member's_sign": {"agree": 4, "disagree": 0}, "on_each_pair's_order": {"agree": 2, "disagree": 0, "too_close_to_tell": 4}, "mean_difference": -0.386, "mean_absolute_difference_as_percent_of_the_mean_size": 19.2, "mean_absolute_difference_in_changes_between_members_as_percent_of_their_mean_size": null}, "HSE06 against r²SCAN+rVV10": {"on_each_member's_sign": {"agree": 3, "disagree": 0}, "on_each_pair's_order": {"agree": 1, "disagree": 0, "too_close_to_tell": 2}, "mean_difference": -0.389, "mean_absolute_difference_as_percent_of_the_mean_size": 19.4, "mean_absolute_difference_in_changes_between_members_as_percent_of_their_mean_size": null}}}, {"quantity": "the film's energy over the compound's usual crystal, in meV per cation", "methods_and_checks": ["Single points, in VASP unless another code is named, on r²SCAN+rVV10 structures that the learned potential PET-MAD searched, at 0 K with static nuclei. One-shot HSE06 is HSE06's energy and levels on r²SCAN+rVV10's orbitals, without self-consistency. r²SCAN+rVV10's bare surface energies, as means over Wulff shapes, against 17 measured on oxides, nearly all by calorimetry on powders: 28% off on average (our mark is 25%), and 7 are too large in size; the changes between them are 79% off (mark 50%), and 37 of 49 go the right way. This missed our marks. The measurements disagree too: monoclinic ZrO2 has 3.45 J/m² by its heat of solution (Radha et al., 2009), and 1.93 by that of adsorbing water (Drazin and Castro, 2015). r²SCAN+rVV10's shifts of the outer atoms, against 18 from diffraction on TiO2, Al2O3, MgO and ZnO: 64% off on average (our mark is 40%), and 12 are too large in size; 16 of 18 have the right sign. This missed our marks. A search with twice the effort, from another seed, found a lower form, by over 0.02 J/m², in 0 of 40 bare films that keep their phase. The largest gain was 0.00 J/m², or 0% of their mean surface energy. The records give the forms so found, but a film with no such start may have missed as much."], "members": [{"member": "3 layers", "note": "It has left its phase, as it was cut.", "r²SCAN+rVV10": 1241.4, "r²SCAN": 1054.2, "PBEsol": 993.5, "LDA": 1226.2, "one-shot HSE06": 937.7, "HSE06": 939.1}, {"member": "5 layers", "r²SCAN+rVV10": 1024.2, "r²SCAN": 897.1, "PBEsol": 856.0, "LDA": 999.2, "one-shot HSE06": 820.2, "HSE06": 819.0}, {"member": "7 layers", "r²SCAN+rVV10": 741.4, "r²SCAN": 652.2, "PBEsol": 617.8, "LDA": 710.0, "one-shot HSE06": 600.4, "HSE06": 599.4}, {"member": "8 layers", "r²SCAN+rVV10": 645.0, "r²SCAN": 567.3, "PBEsol": 537.7, "LDA": 615.7, "one-shot HSE06": 523.2, "HSE06": 522.7}, {"member": "12 layers", "r²SCAN+rVV10": 431.2, "r²SCAN": 379.2, "PBEsol": 359.0, "LDA": 410.0, "one-shot HSE06": 349.3}], "agreement": {"margin": 3.0, "all methods": {"on_each_member's_sign": {"agree": 5, "disagree": 0}, "on_each_pair's_order": {"agree": 10, "disagree": 0}}, "r²SCAN against r²SCAN+rVV10": {"on_each_member's_sign": {"agree": 5, "disagree": 0}, "on_each_pair's_order": {"agree": 10, "disagree": 0}, "mean_difference": -107.0, "mean_absolute_difference_as_percent_of_the_mean_size": 13.1, "mean_absolute_difference_in_changes_between_members_as_percent_of_their_mean_size": 16.0}, "PBEsol against r²SCAN+rVV10": {"on_each_member's_sign": {"agree": 5, "disagree": 0}, "on_each_pair's_order": {"agree": 10, "disagree": 0}, "mean_difference": -144.0, "mean_absolute_difference_as_percent_of_the_mean_size": 17.6, "mean_absolute_difference_in_changes_between_members_as_percent_of_their_mean_size": 20.6}, "LDA against r²SCAN+rVV10": {"on_each_member's_sign": {"agree": 5, "disagree": 0}, "on_each_pair's_order": {"agree": 10, "disagree": 0}, "mean_difference": -24.4, "mean_absolute_difference_as_percent_of_the_mean_size": 3.0, "mean_absolute_difference_in_changes_between_members_as_percent_of_their_mean_size": 2.0}, "one-shot HSE06 against r²SCAN+rVV10": {"on_each_member's_sign": {"agree": 5, "disagree": 0}, "on_each_pair's_order": {"agree": 10, "disagree": 0}, "mean_difference": -170.0, "mean_absolute_difference_as_percent_of_the_mean_size": 20.9, "mean_absolute_difference_in_changes_between_members_as_percent_of_their_mean_size": 26.3}, "HSE06 against r²SCAN+rVV10": {"on_each_member's_sign": {"agree": 4, "disagree": 0}, "on_each_pair's_order": {"agree": 6, "disagree": 0}, "mean_difference": -193.0, "mean_absolute_difference_as_percent_of_the_mean_size": 21.1, "mean_absolute_difference_in_changes_between_members_as_percent_of_their_mean_size": 29.1}}}, {"quantity": "the film's gap, in eV", "methods_and_checks": ["Single points, in VASP unless another code is named, on r²SCAN+rVV10 structures that the learned potential PET-MAD searched, at 0 K with static nuclei. One-shot HSE06 is HSE06's energy and levels on r²SCAN+rVV10's orbitals, without self-consistency. The crystals' ionisation energies in HSE06, one-shot or self-consistent, against 9 from photoemission on oxides and GaN: 7% off on average (our mark is 10%), and 3 are too large in size; the changes between them are 71% off (mark 50%), and 24 of 27 go the right way. This missed our marks. A search with twice the effort, from another seed, found a lower form, by over 0.02 J/m², in 0 of 40 bare films that keep their phase. The largest gain was 0.00 J/m², or 0% of their mean surface energy. The records give the forms so found, but a film with no such start may have missed as much. One-shot gaps are wider than self-consistent ones by 10% in TiO2, 32% in CeO2, and within 5% of them in our other compounds that had both."], "members": [{"member": "3 layers", "note": "It has left its phase, as it was cut.", "r²SCAN+rVV10": 5.03, "one-shot HSE06": 6.28, "HSE06": 6.16}, {"member": "5 layers", "r²SCAN+rVV10": 4.4, "one-shot HSE06": 5.64, "HSE06": 5.52}, {"member": "7 layers", "r²SCAN+rVV10": 4.49, "one-shot HSE06": 5.71, "HSE06": 5.56}, {"member": "8 layers", "r²SCAN+rVV10": 4.62, "one-shot HSE06": 5.7, "HSE06": 5.52}, {"member": "12 layers", "r²SCAN+rVV10": 4.38, "one-shot HSE06": 5.57}], "agreement": {"margin": 0.05, "all methods": {"on_each_member's_sign": {"agree": 5, "disagree": 0}, "on_each_pair's_order": {"agree": 6, "disagree": 0, "too_close_to_tell": 4}}, "one-shot HSE06 against r²SCAN+rVV10": {"on_each_member's_sign": {"agree": 5, "disagree": 0}, "on_each_pair's_order": {"agree": 8, "disagree": 0, "too_close_to_tell": 2}, "mean_difference": 1.2, "mean_absolute_difference_as_percent_of_the_mean_size": 26.1, "mean_absolute_difference_in_changes_between_members_as_percent_of_their_mean_size": 25.7}, "HSE06 against r²SCAN+rVV10": {"on_each_member's_sign": {"agree": 4, "disagree": 0}, "on_each_pair's_order": {"agree": 3, "disagree": 0, "too_close_to_tell": 3}, "mean_difference": 1.05, "mean_absolute_difference_as_percent_of_the_mean_size": 22.8, "mean_absolute_difference_in_changes_between_members_as_percent_of_their_mean_size": 36.6}}}, {"quantity": "the crystal's ionisation energy through the film's faces, as their mean, in eV", "methods_and_checks": ["Single points, in VASP unless another code is named, on r²SCAN+rVV10 structures that the learned potential PET-MAD searched, at 0 K with static nuclei. One-shot HSE06 is HSE06's energy and levels on r²SCAN+rVV10's orbitals, without self-consistency. The crystals' ionisation energies in HSE06, one-shot or self-consistent, against 9 from photoemission on oxides and GaN: 7% off on average (our mark is 10%), and 3 are too large in size; the changes between them are 71% off (mark 50%), and 24 of 27 go the right way. This missed our marks. A search with twice the effort, from another seed, found a lower form, by over 0.02 J/m², in 0 of 40 bare films that keep their phase. The largest gain was 0.00 J/m², or 0% of their mean surface energy. The records give the forms so found, but a film with no such start may have missed as much. One-shot gaps are wider than self-consistent ones by 10% in TiO2, 32% in CeO2, and within 5% of them in our other compounds that had both."], "members": [{"member": "3 layers", "note": "It has left its phase, as it was cut."}, {"member": "5 layers", "r²SCAN+rVV10": 6.95, "one-shot HSE06": 7.68, "HSE06": 7.65}, {"member": "7 layers", "r²SCAN+rVV10": 6.29, "one-shot HSE06": 7.02, "HSE06": 6.94}, {"member": "8 layers", "r²SCAN+rVV10": 6.23, "one-shot HSE06": 6.97, "HSE06": 6.89}, {"member": "12 layers", "r²SCAN+rVV10": 6.19, "one-shot HSE06": 6.93}], "agreement": {"margin": 0.05, "all methods": {"on_each_member's_sign": {"agree": 4, "disagree": 0}, "on_each_pair's_order": {"agree": 4, "disagree": 0, "too_close_to_tell": 2}}, "one-shot HSE06 against r²SCAN+rVV10": {"on_each_member's_sign": {"agree": 4, "disagree": 0}, "on_each_pair's_order": {"agree": 4, "disagree": 0, "too_close_to_tell": 2}, "mean_difference": 0.735, "mean_absolute_difference_as_percent_of_the_mean_size": 11.5, "mean_absolute_difference_in_changes_between_members_as_percent_of_their_mean_size": 1.7}, "HSE06 against r²SCAN+rVV10": {"on_each_member's_sign": {"agree": 3, "disagree": 0}, "on_each_pair's_order": {"agree": 2, "disagree": 0, "too_close_to_tell": 1}, "mean_difference": 0.67, "mean_absolute_difference_as_percent_of_the_mean_size": 10.3, "mean_absolute_difference_in_changes_between_members_as_percent_of_their_mean_size": 6.9}}}, {"quantity": "the mean surface stress, in N/m", "methods_and_checks": ["Single points, in VASP unless another code is named, on r²SCAN+rVV10 structures that the learned potential PET-MAD searched, at 0 K with static nuclei. One-shot HSE06 is HSE06's energy and levels on r²SCAN+rVV10's orbitals, without self-consistency. It hasn't been checked against measurements. A search with twice the effort, from another seed, found a lower form, by over 0.02 J/m², in 0 of 40 bare films that keep their phase. The largest gain was 0.00 J/m², or 0% of their mean surface energy. The records give the forms so found, but a film with no such start may have missed as much."], "members": [{"member": "3 layers", "note": "It has left its phase, as it was cut."}, {"member": "5 layers", "r²SCAN+rVV10": 1.37}, {"member": "7 layers", "r²SCAN+rVV10": 0.8}, {"member": "8 layers", "r²SCAN+rVV10": 0.47}, {"member": "12 layers", "r²SCAN+rVV10": 0.2}]}]}